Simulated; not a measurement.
{"formula": "La3Ru2Zn", "space_group": "P4/mmm", "property": "orbital make-up of the electronic states", "method": {"name": "r²SCAN, with Löwdin's projections of the states", "program": "our DFT code", "known_error": "In our tests on 61 crystals, our DFT code and VASP agreed within 0.05 eV on a centre and 1 point on a share nine times in ten, but another choice of orbitals often changes a share by 10 to 60% of itself, and typically moves a centre by 0.1 eV, or by 0.3 for an early metal's d and 0.7 for a metal's p."}, "notes": ["Our DFT code projects the states on free atoms' orbitals, made orthogonal by Löwdin's method, and our own script averages over energy, so counts and shares are approximate.", "A shell's centre is the mean energy of the middle 80% of its filled states, over all its element's atoms, and its marks are the means around their 10% and 90% points. Its count includes its share of the bonds, so a formally empty shell has one too.", "In our tests against measurement (in arXiv:1505.05245 and arXiv:2007.11150), r²SCAN put the d states of Zn and Cd 1.6 to 3.2 eV too high.", "Energies are from the Fermi level, and states are counted down to −12 eV, or −17 for La 5d and Zn 3d. A shell may have gaps between its marks, so its centre is a mean and needn't be a level. Weight in a distant band can pull a mark far out, and the centre too.", "Densities of states are of both spins, and are converged to about 5%, except beside narrow peaks and in dips. Those at the Fermi level are averaged over about 0.1 eV, so beside a steep edge they take in its tail.", "The rest of the states lies in shells that aren't named, such as most elements' outer s, or in no orbital, as between the atoms. Most metals' empty p shells aren't projected on, so their neighbours' counts and shares take in part of that weight.", "The d shell of La is wide enough to take in part of the neighbours' states, so its weight in the filled states and at the Fermi level can be too high.", "The f shell of La is empty in the free atom, so its count is mixed in from other states, and its weight in the filled states and at the Fermi level depends much on the projection."], "structure": {"cell": {"a": 3.563, "c": 11.278}, "sites": [["La", "1a", 0, 0, 0], ["La", "2g", 0, 0, 0.314], ["Ru", "2h", 0.5, 0.5, 0.1655], ["Zn", "1d", 0.5, 0.5, 0.5]], "relaxed_in": "r²SCAN", "starting_structure": "a calculated one from the Alexandria database"}, "values": {"filled_shells": {"La 5d": {"electrons_per_atom": 2.3, "centre_eV": -2.04, "lower_mark_eV": -4.0, "upper_mark_eV": -0.6}, "La 4f": {"electrons_per_atom": 0.2, "centre_eV": -1.43, "lower_mark_eV": -2.7, "upper_mark_eV": -0.3}, "Ru 4d": {"electrons_per_atom": 7.4, "centre_eV": -1.68, "lower_mark_eV": -2.7, "upper_mark_eV": -0.9}, "Zn 3d": {"electrons_per_atom": 10.0, "centre_eV": -7.48, "lower_mark_eV": -7.5, "upper_mark_eV": -7.4}}, "states_at_the_fermi_level_per_eV_per_atom": 0.78, "mean_states_per_eV_per_atom_in_ranges_from_the_fermi_level": {"−1.5 to 0 eV": 1.13, "−0.3 to 0 eV": 0.68, "0 to 0.3 eV": 0.8, "0 to 1.5 eV": 0.82}, "shares_at_the_fermi_level_percent": {"La 5d": 38, "Ru 4d": 29, "La 4f": 6, "the rest": 26}, "states_at_the_fermi_level_per_eV_per_atom_of_its_element": {"La 5d": 0.59, "La 4f": 0.1, "Ru 4d": 0.69, "Zn 3d": 0.009}}, "ground_state": {"method": "r²SCAN", "program": "our DFT code", "energy_above_hull_meV_per_atom": 182, "magnetic_order": "none"}, "notes_on_the_results": {"notes": ["Within 1.5 eV of the Fermi level the density of states, per eV and atom and averaged over about 0.1 eV, is highest (2.35) at −1.40 eV. It stays above half of that from −2.58 to −0.93 eV, which reaches beyond those 1.5 eV. Within 1.5 eV of the Fermi level it is lowest (0.34) at −0.45 eV."]}, "run_times": {"this_property": ["Our DFT code, r²SCAN single point with density of states (6 atoms, 400 k-points, 1,944-point k-mesh for the density of states): 59 s on 4 vCPUs (Intel Xeon)."]}}